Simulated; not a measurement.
{"compound": "Dy(C12H26N5)(C5H5)2", "formula": "C22H36DyN5", "g_per_mol": 533.1, "ligands_with_charges_guessed_from_their_bond_lengths": {"C12H26N5": "CC(C)N=C(N=C(N(C)C)N(C)C)[N-]C(C)C, bound by 2 N", "C5H5": "c1cc[cH-]c1, bound by 5 C"}, "crystal": "The start is a measured structure (at 298 K, Jie Zhang et al., 2005, doi:10.1021/ic048683x; COD 4308455). As it's used here, it's in P-1 and is made of molecules, with 2 C22H36DyN5 in a primitive cell.", "method": "Plane-wave PAW DFT in VASP 6.6.1, at 520 eV, without spin–orbit coupling. rev-vdW-DF2 relaxed the crystal, with its cell and in its starting symmetry unless a mode at Γ proved clearly unstable, and the free molecule. r²SCAN-D4, r²SCAN+rVV10 and, in all but the dearest crystals, PBE0-D4 are single points on those structures. The compound is taken to stay this crystal and to evaporate whole: melting, other crystal forms, the loss of a ligand and decomposition weren't calculated, so a value doesn't show that it can be sublimed. Each molecule is in a cube that keeps it over 9 Å from its images, with a dipole correction. The crystal's k-mesh is 2×2×2 for its energies, in a primitive cell of 9.6×10.2×12.8 Å, and repeats over at least 10.5 Å for its relaxation. PBE0's exact exchange is cut off at 7 Å in both phases. No larger or smaller molecule was tried in the vapour. Its vibrations weren't calculated, so it has no vapour pressure, and the crystal's stability is untested.", "known_errors": ["In a check against measurements, rev-vdW-DF2 met our marks for enthalpies and temperatures, but missed our mark for changes between like compounds. They're mostly halides, carbonyls, cyclopentadienyls and β-diketonates, with no amide or alkoxide. Some vibrations, single points and gases' shapes were redone after its first scores.", "On 69 measured crystals the enthalpy's mean error was 13% in rev-vdW-DF2, 13% in r²SCAN-D4, 19% in r²SCAN+rVV10 and 11% in PBE0-D4, with biases of +8%, +3%, +17% and +3%. Part of that is the measurements', as two of one compound differ by 13% on average, in the 39 that have several. In rev-vdW-DF2 the change between 92 like pairs was off by 14 kJ/mol (81% of its mean size), with the right sign in 40 of the 53 changes of 10 kJ/mol or more.", "On 29, the kelvins at which a measured pressure is reached were off by 8%, 12%, 8% and 12%, in that order of methods, and the pressures by a mean 1.0, 1.6, 1.0 and 1.7 powers of ten. For the 16 metal-organics, hypothetical packings included, log10 of the calculated pressure over the measured one averaged +1.2, +1.9, +0.1 and +2.4, and 9 M(acac)3's entropies of sublimation were 12 to 20% too high, which r²SCAN+rVV10's high enthalpies offset.", "Hypothetical packings were off by 24% in 25 enthalpies and 15% in 6 temperatures, in rev-vdW-DF2. The worst temperature, ZrBr4's, was off by -44%.", "A second DFT program, our DFT code, repeated 44 early crystals' static energies on the same structures. It differed by a mean 1.5% in r²SCAN+rVV10, but was always lower in rev-vdW-DF2: by 4 to 7% for compounds with carbon, and by up to 18% for halides.", "In small crystals, 680 eV (six tested) or finer grids (five) moved the static energies by 0.6% at most. Another 3 Å on the least vacuum and the mesh's least repeat (eleven) moved them by up to 0.3%, or 2% in SbI3. A larger cell for the vibrations moved six crystals' entropies by up to 1.6%, and their lowest optical modes by up to 7%, but in 39 whose first cell had forces of over 0.04 eV/Å it moved the entropy by up to 6%, and in 17 of those a low mode by 10 to 58%. ", "For a random 30 early molecules of over 35 atoms, a longer search of the gas's shapes, from another seed, gained at most 0.6 kJ/mol (0.3% of the static energy). "], "spin": {"net_unpaired_electrons": "0", "about": "No other spin of the crystal's own molecule was calculated. The 4f shell of Dy is held in the core, and isn't counted."}, "sublimation": [{"change": "Dy(C12H26N5)(C5H5)2, crystal → Dy(C12H26N5)(C5H5)2, gas", "static_energy_kJ_per_mol": {"rev-vdW-DF2": 149.8, "r²SCAN-D4": 130.5, "r²SCAN+rVV10": 155.4, "PBE0-D4": 123.0, "range": "32.4 kJ/mol, 23% of their mean size"}, "enthalpy_at_298_K_kJ_per_mol_guessed_as_2RT_less": {"rev-vdW-DF2": 144.8, "r²SCAN-D4": 125.6, "r²SCAN+rVV10": 150.4, "PBE0-D4": 118.0, "range": "32.4 kJ/mol, 24% of their mean size"}}], "parts_of_the_first_static_energy_kJ_per_mol": {"parting_the_rigid_molecules_in_rev-vdW-DF2": 163.9, "their_relaxing_in_the_gas_in_rev-vdW-DF2": -14.1, "the_D4_term_of_r²SCAN-D4": 90.4, "the_D4_term_of_PBE0-D4": 143.6}, "in_rev-vdW-DF2": {"mean_bonds_Å": {"measured": {"Dy–N": 2.311, "Dy–C": 2.662}, "relaxed_crystal": {"Dy–N": 2.308, "Dy–C": 2.673}, "gas": {"Dy–N": 2.315, "Dy–C": 2.664}}, "crystal": {"density_g_per_cm3": 1.567, "short_contacts_between_molecules_Å": {"H···H": 1.99, "C···H": 2.71, "C···C": 3.5}, "space_group": "P-1", "hall_symbol": "-P 1", "cell_Å_and_degrees": [9.572, 10.176, 12.829, 73.972, 70.201, 86.23], "fractional_sites": "Dy 0.6541 0.8689 0.7499; N 0.0550 0.6822 0.7274; N 0.2190 0.5069 0.7003; N 0.9854 0.4532 0.8421; N 0.8668 0.8318 0.7956; N 0.8256 0.7117 0.6837; C 0.0821 0.5517 0.7558; C 0.2965 0.4020 0.7609; C 0.3138 0.5947 0.5921; C 0.8652 0.4897 0.9337; C 0.9794 0.3116 0.8393; C 0.8472 0.9402 0.9439; C 0.0769 0.9806 0.7666; C 0.8525 0.6939 0.4922; C 0.7594 0.4916 0.6632; C 0.9537 0.8773 0.8529; C 0.8626 0.6192 0.6106; C 0.9170 0.7366 0.7371; C 0.3715 0.8514 0.8907; C 0.3885 0.7437 0.8372; C 0.4584 0.8230 0.9641; C 0.4851 0.6475 0.8791; C 0.5282 0.6966 0.9572; C 0.5314 0.0798 0.6375; C 0.5965 0.1359 0.7008; C 0.6481 0.0380 0.5511; C 0.7532 0.1295 0.6528; C 0.7854 0.0691 0.5602; H 0.4027 0.4454 0.7548; H 0.3223 0.3142 0.7232; H 0.2296 0.3655 0.8523; H 0.2463 0.6653 0.5489; H 0.3770 0.5303 0.5365; H 0.3937 0.6568 0.6055; H 0.8893 0.5903 0.9407; H 0.8541 0.4122 0.0157; H 0.7577 0.4923 0.9190; H 0.8641 0.2828 0.8524; H 0.0126 0.2403 0.9085; H 0.0518 0.2989 0.7560; H 0.7911 0.0272 0.9029; H 0.9054 0.9792 0.9906; H 0.7606 0.8648 0.0071; H 0.1559 0.9314 0.7048; H 0.1377 0.0223 0.8102; H 0.0278 0.0666 0.7184; H 0.7380 0.7281 0.5008; H 0.8814 0.6260 0.4346; H 0.9274 0.7849 0.4525; H 0.7569 0.4396 0.7513; H 0.7941 0.4181 0.6108; H 0.6450 0.5208 0.6669; H 0.0082 0.7893 0.8958; H 0.9785 0.5860 0.5979; H 0.3047 0.9409 0.8770; H 0.3335 0.7356 0.7771; H 0.4689 0.8864 0.0173; H 0.5208 0.5530 0.8554; H 0.6034 0.6473 0.0026; H 0.4128 0.0694 0.6537; H 0.5372 0.1777 0.7730; H 0.6352 0.9916 0.4877; H 0.8341 0.1659 0.6818; H 0.8954 0.0523 0.5041"}, "gas": {"Dy(C12H26N5)(C5H5)2": {"search": "The learned potential OrbMol-v2 relaxed 40 shaken starts, with any groups turned, and no other isomer tried. DFT relaxed the shape that it has in the crystal's start, and the potential's lowest. They ended within 0.3 kJ/mol. One ring was then turned halfway to its next atom and it was relaxed again, which gained under 0.3 kJ/mol, if anything.", "ligand_atoms_at_bonding_distance": "Dy has 10 C and 2 N", "dipole_D": 6.23, "structure_Å": "Dy 0.666 0.953 0.919; N -1.766 -1.574 -1.243; N -2.207 -3.371 -2.636; N -0.533 -1.871 -3.276; N -1.239 0.551 -0.320; N 0.313 -1.100 -0.107; C -1.484 -2.227 -2.333; C -2.744 -3.559 -3.980; C -3.044 -3.930 -1.585; C -0.009 -0.517 -3.329; C 0.293 -2.871 -3.939; C -2.411 2.608 -0.864; C -3.662 0.657 0.141; C 0.096 -3.280 1.035; C 2.264 -2.542 -0.026; C -2.512 1.084 -0.783; C 0.738 -2.490 -0.116; C -0.892 -0.720 -0.591; C 3.129 1.749 0.304; C 2.551 1.342 -0.930; C 2.457 2.923 0.735; C 1.516 2.255 -1.252; C 1.454 3.230 -0.219; C 1.371 1.121 3.479; C 0.310 2.050 3.312; C 0.838 -0.185 3.320; C -0.878 1.315 3.056; C -0.553 -0.066 3.058; H -3.808 -3.254 -4.015; H -2.680 -4.618 -4.277; H -2.189 -2.952 -4.703; H -3.288 -4.970 -1.848; H -3.986 -3.361 -1.462; H -2.506 -3.911 -0.631; H -0.765 0.193 -2.974; H 0.239 -0.276 -4.376; H 0.899 -0.397 -2.710; H 1.345 -2.766 -3.613; H 0.264 -2.753 -5.036; H -0.053 -3.878 -3.678; H -2.176 3.027 0.130; H -3.361 3.050 -1.202; H -1.615 2.916 -1.559; H -3.722 -0.439 0.191; H -4.627 1.046 -0.224; H -3.494 1.047 1.158; H 0.435 -2.883 2.005; H 0.366 -4.348 0.983; H -1.001 -3.193 0.997; H 2.727 -2.021 -0.879; H 2.626 -3.582 -0.012; H 2.607 -2.048 0.900; H -2.737 0.695 -1.797; H 0.445 -2.985 -1.064; H 3.959 1.262 0.814; H 2.855 0.481 -1.522; H 2.670 3.485 1.642; H 0.878 2.217 -2.133; H 0.767 4.075 -0.178; H 2.409 1.367 3.695; H 0.390 3.133 3.385; H 1.397 -1.116 3.398; H -1.868 1.736 2.888; H -1.244 -0.885 2.869"}}}, "run_times": ["r²SCAN single point on a molecule, to choose its spin, in VASP (64 atoms): 64 s on 16 vCPUs (Intel Xeon).", "rev-vdW-DF2 relaxation of a crystal and its cell in VASP (128 atoms): 3,870 s on 16 vCPUs (AMD EPYC).", "single points on a crystal, up to r²SCAN+rVV10, in VASP (128 atoms): 561 s on 16 vCPUs (Intel Xeon).", "single points on a crystal, up to PBE0, in VASP (128 atoms): 2,788 s on 32 vCPUs (Intel Xeon).", "rev-vdW-DF2 single point on a molecule in its crystal's shape, in VASP (64 atoms): 254 s on 16 vCPUs (Intel Xeon).", "a search of a molecule's shapes, with the learned potential OrbMol-v2 (64 atoms): 371 s on 8 vCPUs (Intel Xeon).", "rev-vdW-DF2 relaxation of a molecule in VASP, 3 runs (64 atoms): 2,140 to 3,503 s each on 16 vCPUs (AMD EPYC, Intel Xeon).", "single points on a molecule, up to r²SCAN+rVV10, in VASP (64 atoms): 654 s on 16 vCPUs (Intel Xeon).", "single points on a molecule, up to PBE0, in VASP (64 atoms): 548 s on 16 vCPUs (AMD EPYC)."]}